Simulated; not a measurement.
{"formula": "Y4Ag2GaAl", "space_group": "R-3m", "property": "surface energy and work function", "of": {"face": "(1 0 -1 1)", "terminations": ["Al, with Y at 0.55 Å beneath it as cut", "Y, with Ag at 0.56 Å, Y at 1.09 Å and Ga at 1.63 Å beneath it as cut"]}, "method": {"name": "r²SCAN on a slab", "program": "dft", "known_error": "In our r²SCAN tests, work functions were 0.2 eV too low on average and up to 0.7 (37 faces of 16 crystals), and five elements' mean surface energies within 21% of measurement; compounds' are untested."}, "notes": ["The surface stress is rough: in our test on one face of a metal, it went from 0.8 to 1.9 N/m with the mesh and the thickness.", "The cut breaks 13.8 Y–Ag (3.08 to 3.20 Å), 11.5 Y–Y (3.57 to 3.69 Å), 9.2 Y–Al (3.16 to 3.18 Å), 6.9 Ag–Al (3.55 Å) and 4.6 Y–Ga (3.12 Å) bonds per nm², for the two new faces together.", "The slab's two sides differ, so its energy and stress are their means, and any pair of numbers is in the order of the terminations.", "The slab is bare and stoichiometric. A learned potential (PET-OMat) chose its cut and starting positions, from which r²SCAN relaxed it, with its middle held. A reconstruction may have been missed, and no other thickness was tried."], "structure": {"cell": {"a": 5.12, "c": 25.112}, "sites": [["Y", "6c", 0, 0, 0.1227], ["Y", "6c", 0, 0, 0.3732], ["Ag", "6c", 0, 0, 0.2446], ["Ga", "3a", 0, 0, 0], ["Al", "3b", 0, 0, 0.5]], "relaxed_in": "r²SCAN", "starting_structure": "a calculated one from the Alexandria database", "slab": {"atoms": 24, "thickness_A": 13.1, "surface_cell": {"a": 5.12, "b": 8.88, "gamma": 106.8}}}, "values": {"mean_surface_energy_J_per_m2": 1.38, "work_function_eV": [3.7, 2.99], "mean_tensile_surface_stress_averaged_over_directions_N_per_m": 0.7, "outer_atoms_move_out_from_slab_middle_A": [{"Al": -0.23}, {"Y": -0.22}]}, "ground_state": {"method": "r²SCAN", "program": "dft", "energy_above_hull_meV_per_atom": 16, "magnetic_order": "none"}, "notes_on_the_results": {"notes": ["Another cut of this face gives 1.32 J/m²."]}, "run_times": {"this_property": ["The learned potential PET-OMat, first guess at the structure, which DFT may not use (8 atoms): 10 s on 4 vCPUs (AMD EPYC).", "The learned potential PET-OMat, screening and relaxations of candidate slabs, 3 runs (at most 112 atoms): from 26 s (1 face) to 4.2 min (14 faces) on 16 vCPUs (AMD EPYC), summing to 5.2 min.", "r²SCAN relaxation in a fixed cell, 5 runs (cell with vacuum): from 23 s (16 atoms, 64 k-points, 5 steps) to 3.9 min (48 atoms, 20 k-points, 6 steps) on 16 vCPUs (Intel Xeon), summing to 12 min.", "r²SCAN single point, 9 runs: from 21 s (16 atoms, 121 k-points, cell with vacuum) to 2.7 min (48 atoms, 42 k-points, cell with vacuum) on 16 vCPUs (Intel Xeon), summing to 13 min.", "r²SCAN single point (8 atoms, 968 k-points): 84 s on 4 vCPUs (Intel Xeon).", "Together these used 8.1 vCPU-hours.", "These runs were for 5 cuts of its faces together."]}}